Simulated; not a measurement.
{"formula": "Rb3SbS3", "space_group": "P2_13", "property": "lattice thermal conductivity", "of": {"temperature_K": 600}, "method": {"name": "the phonons' Boltzmann equation with three-phonon, four-phonon and isotope scattering, and wave-like tunnelling between branches, on forces from r²SCAN+rVV10", "program": "The DFT code, phono3py 4.13 and FourPhonon 1.3, with our own scripts for the force constants", "known_error": "In our tests near 300 K, some in PBEsol, crystals that were too anharmonic for this method or had imaginary modes came out at 0.3 to 4 times the measured value."}, "notes": ["The crystal is taken as perfectly ordered, and any mixing of its elements on one kind of site, as in a solid solution, would usually lower the conductivity, and greatly if their masses differ widely.", "An element's sites are numbered in the order in which the structure lists them.", "Wavevectors q are in the reciprocal axes of the conventional cell.", "The values leave out spin–orbit coupling.", "The remaining notes are on the crystal's structure and ground state.", "The gap in r²SCAN+rVV10 is typically 20 to 30% too narrow, by our tests."], "caution": "Some of these results are doubtful; see the notes after them.", "values": {"conductivity_W_per_m_K": null}, "structure": {"cell": {"a": 9.769}, "sites": [["Rb", "4a", 0.0601, 0.0601, 0.0601], ["Rb", "4a", 0.5656, 0.5656, 0.5656], ["Rb", "4a", 0.8216, 0.8216, 0.8216], ["Sb", "4a", 0.2789, 0.2789, 0.2789], ["S", "12b", 0.0406, 0.2553, 0.3483]], "relaxed_in": "r²SCAN+rVV10", "starting_structure": "a calculated one from the Materials Project"}, "ground_state": {"method": "r²SCAN+rVV10", "program": "dft", "energy_above_hull_meV_per_atom": 0, "magnetic_order": "none"}, "notes_on_the_results": {"notes": ["The conductivity isn't settled, since in displacements as large as thermal motion's at 600 K the cubic forces are 34.9% of the harmonic ones, and we trust force constants of the lattice at rest only up to 30%. The fitted force constants give no imaginary phonon.", "Its phonons' widths are on average 16.0% of their frequencies, counting none as over 100%, where we trust this perturbation theory only up to 8%. Without four-phonon scattering, whose calculated rates are unsure once they are so high, the mean width would be 8.7%. The solution itself came to 0.26 W/(m K), as a mean over directions. That and the figures below may be far off, and count as no values. In our tests, crystals that were too anharmonic mostly came out at 0.4 to 0.9 times their measured conductivities, but CuI at 4 times. The force constants were fitted to the forces in 50 randomly displaced supercells, with Born charges found by perturbation theory with r²SCAN.", "The heat capacity is 1.23 MJ/(m³ K). In displacements as large as classical thermal motion's, the cubic forces are 35% of the harmonic ones. The strongest bonds set that figure, which says little of a loosely held atom. Over all the modes, most of which carry little heat, the phonons' widths are on average 16.0% of their frequencies, and would be 8.7% without four-phonon scattering. Four-phonon collisions make 25% of the scattering of those that carry the heat.", "Half of the heat is carried by phonons below 21 cm⁻¹, and nine tenths below 41, in a spectrum that reaches 343 and whose widest gap runs from 207 to 296. Half is carried by free paths of over 6.9 nm, in modes that hold 0.46% of the heat capacity. Half is carried by phonons that are faster than 1.5 km/s, and half by those that live longer than 3.1 ps. These medians follow whichever modes still carry the heat, so more scattering can raise them.", "By frequency, 45% of the heat is carried below 20 cm⁻¹, and from there, in steps of 10 cm⁻¹, the shares are 34, 11, 2, 1, 1, 1 and 1%, with 5% above 90. By branch, counted from the lowest at each wavevector, the first 6 carry 36, 22, 26, 4, 2 and 0%, and the other 78 together 10%.", "These are the 8 modes with the largest shares of the heat on this mesh of 125 wavevectors, each with its number of equivalent wavevectors, its frequency, speed and lifetime, and their joint share: branch 3 at q = (1/5, 1/5, 0), ×12, 27 cm⁻¹, 2.4 km/s, 3.3 ps, 11.5%; branch 1 at q = (1/5, 0, 0), ×6, 10 cm⁻¹, 1.5 km/s, 14 ps, 11.2%; branch 1 at q = (1/5, 1/5, 0), ×12, 15 cm⁻¹, 1.4 km/s, 8.0 ps, 9.7%; branch 2 at q = (1/5, 0, 0), ×6, 11 cm⁻¹, 1.5 km/s, 12 ps, 9.3%; branch 3 at q = (1/5, 0, 0), ×6, 20 cm⁻¹, 2.7 km/s, 3.1 ps, 7.7%; branch 3 at q = (1/5, 1/5, 1/5), ×8, 32 cm⁻¹, 2.0 km/s, 2.6 ps, 3.9%; branch 1 at q = (2/5, 1/5, 1/5), ×24, 25 cm⁻¹, 1.2 km/s, 2.4 ps, 3.2%; branch 2 at q = (1/5, 1/5, 0), ×12, 16 cm⁻¹, 1.5 km/s, 2.2 ps, 3.1%. The modes nearest Γ also stand for the longer waves that the mesh misses, so their shares, and those of the lowest frequencies, depend on the mesh. The four-phonon rates are sampled at random, so the lifetime and share of a mode that is scattered mostly that way can be far off.", "It would be 21% higher without four-phonon scattering, the same with one isotope of each element, and the same by relaxation times. Tunnelling between modes gives 56% of it, or 0.15 W/(m K), which is left out of the shares of the heat above. Our own correction for the longest sound waves, which phono3py's mesh samples poorly, gives 10% of the conductivity. In grains of 100 nm, whose walls scatter every phonon, it is 0.25 W/(m K), or 96% as much. That includes 0.15 W/(m K) of tunnelling, which was calculated again with the walls' scattering added to the modes' widths. Of the heat in those grains, tunnelling aside, half is carried below 22 cm⁻¹ and nine tenths below 42, and the lowest three branches carry 82%. Tunnelling isn't calculated again for the mean values without four-phonon scattering and with one isotope of each element, but is held at 0.15 W/(m K).", "By the fitted force constants, the lowest optical mode at Γ is 37 cm⁻¹, with 43% of its kinetic energy on Sb, 37% on Rb (19% on Rb3 and 11% on Rb2) and 20% on S; and the lowest mode of the waves that double the cell, at X, is 24 cm⁻¹, moving the atoms mostly across the wavevector, with 50% of its kinetic energy on Rb (19% on Rb2 and 15% on Rb1), 29% on Sb and 20% on S. Under 40 cm⁻¹ the fit can be off by tens of cm⁻¹, and can hide a weak instability. A mode can be low because its atoms are heavy, so these shares needn't show which atom is held most loosely.", "At 600 K its phonons are strongly damped. Heat then also shifts their frequencies, which is left out, and can change the value by a third or more.", "A separate calculation of its harmonic spectrum, by frozen waves, found no imaginary mode at its own wavevectors."]}, "run_times": {"this_property": ["Drawing of randomly displaced supercells: 2 s on 4 vCPUs (AMD EPYC).", "r²SCAN+rVV10 single point, 54 runs: from 17 s (84 atoms, 4 k-points) to 59 s (140 atoms, 4 k-points) on 16 vCPUs (AMD EPYC), summing to 25 min.", "r²SCAN DFPT permittivity and Born charges with their ground state (28 atoms, 3×3×3 k-mesh, further k-points of its own for the field's response): 28 s on 16 vCPUs (AMD EPYC).", "phono3py and FourPhonon, phonon Boltzmann transport with three-phonon scattering and randomly sampled four-phonon processes, after a fit of force constants to given forces (28 atoms, 125 three-phonon q-points): 3.3 min on 16 vCPUs (AMD EPYC).", "Together these used 7.8 vCPU-hours."]}}